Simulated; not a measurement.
{"formula": "Mn3AsO8", "space_group": "P6_3mc", "property": "relaxed structure and formation energy", "method": {"name": "r²SCAN+U (U = 1.7 eV on Mn)", "program": "dft", "known_error": "On oxides and halides with a U in our tests, it missed measured formation enthalpies by 0.03 eV per atom and volumes by 1% on average. Its competing phases and elements may have used any of our builds. Put on one zero, their energies agreed within 0.13 meV per atom in nine of ten, but about one magnetic run in fifty ended in another state."}, "notes": ["A learned potential took the relaxation's first steps, and DFT finished it. No distortion of lower symmetry was looked for, except any that an order of spins or orbitals brings, so the crystal may be unstable against one.", "The hull is built from a list of measured and predicted phases of these elements, in the same method. Most of those were relaxed by a learned potential and then loosely by DFT, which in a few left the potential's cell as it was.", "The energies of the metals with a U, and of O₂, F₂ and Cl₂, each have a shift that is fitted to measured formation enthalpies.", "The states at the Fermi level are averaged over about 0.1 eV.", "A label such as O1 counts that element's sites, in the structure's order.", "The formation energy is relative to Mn's fitted energy, black As (not its usual form) and O₂'s fitted energy.", "r²SCAN+U can choose the wrong magnetic order, or give one to a crystal that really has none."], "caution": "Some of these results are doubtful; see the notes after them.", "values": {"formation_energy_eV_per_atom": -1.666, "energy_above_hull_meV_per_atom": 98, "band_gap_eV": 0.0, "states_at_fermi_level_per_eV_per_atom": 0.22, "unenhanced_sommerfeld_coefficient_mJ_per_K2_per_mol_of_atoms": 0.52, "density_g_per_cm3": 4.92, "volume_Å3_per_atom": 10.35, "magnetic_order": "ferromagnetic", "kind_of_order_is_decided_in_this_method": true, "net_moment_μB_per_formula_unit": 10.0, "dimensions_of_bonding": 3, "is_polar": true, "nearest_neighbours_Å": {"As–O": 1.82, "Mn–O": 1.88}, "neighbours": {"Mn": "6 O (2 at 1.88, 2 at 1.96 and 2 at 1.98 Å) [MnO₆ octahedron, angles 78 to 101°]", "As": "6 O (3 at 1.82 and 3 at 1.88 Å) [AsO₆ octahedron, angles 83 to 96°]", "O1": "3 Mn at 1.88 Å", "O2": "3 Mn at 1.88 Å", "O3": "1 As at 1.82 Å and 2 Mn at 1.98 Å", "O4": "1 As at 1.88 Å and 2 Mn at 1.96 Å"}, "shortest_distances_of_other_pairs_Å": {"Mn–Mn": 2.85}, "lowest_mixture_of_other_formulas": [{"formula": "MnO2", "space_group": "P4_2/mnm", "share_of_atoms": 0.5, "formation_energy_eV_per_atom": -1.836, "structure_is_from": "the Materials Project"}, {"formula": "MnAsO4", "space_group": "P2_1/c", "share_of_atoms": 0.5, "formation_energy_eV_per_atom": -1.692, "structure_is_from": "the Materials Project"}], "energy_above_that_mixture_meV_per_atom": 98}, "structure": {"cell": {"a": 5.759, "c": 8.651}, "sites": [["Mn", "6c", 0.1684, 0.8316, 0], ["As", "2b", "1/3", "2/3", 0.2794], ["O", "2a", 0, 0, 0.0987], ["O", "2b", "1/3", "2/3", 0.894], ["O", "6c", 0.1765, 0.8235, 0.3873], ["O", "6c", 0.4769, 0.5231, 0.1394]], "relaxed_in": "r²SCAN+U (U = 1.7 eV on Mn)", "before_relaxation": {"source": "a calculated one from the Alexandria database", "space_group": "P6_3mc", "cell": {"a": 5.885, "c": 8.782}, "sites": [["Mn", "6c", 0.1684, 0.8316, 0], ["As", "2b", "1/3", "2/3", 0.2807], ["O", "2a", 0, 0, 0.0977], ["O", "2b", "1/3", "2/3", 0.8946], ["O", "6c", 0.1767, 0.8233, 0.3878], ["O", "6c", 0.4763, 0.5237, 0.1407]]}}, "notes_on_the_results": {"notes": ["Through its 6 O, Mn shares edges with 4 Mn and 1 As, and corners with 2 As. Through its 6 O, As shares edges with 3 Mn, and corners with 6 Mn.", "Another structure of this formula, one from the Materials Project in space group Pnma, lies 38 meV per atom above the crystal.", "Occupations of the d shells' natural orbitals, out of 1 for each spin, with U = 1.7 eV on Mn: Mn, majority 0.99 × 3, 0.70, 0.50 and minority 0.29, 0.24, 0.11, 0.09, 0.08.", "The electrons with a U may settle in several states, and this is the lowest that a search found in this cell.", "Its Fermi level lies about 0.5 eV above a gap of about 1.3 eV, with 2 electrons between them for every 24 atoms.", "The crystal comes out as a metal with its U, which suits insulators: a U favours moments, and an order of charges or orbitals that would open a gap can be missed."]}, "run_times": {"relaxation_and_ground_state": ["The learned potential PET-OMat, first guess at the structure, which DFT may not use (24 atoms): 11 s on 4 vCPUs (AMD EPYC).", "r²SCAN+U single point, 8 runs (24 atoms): from 16 s (48 k-points, spin-polarised, light settings) to 39 s (144 k-points, spin-polarised, light settings) on 4 vCPUs (AMD EPYC), summing to 3.3 min.", "r²SCAN+U single point, 9 runs (spin-polarised): from 16 s (24 atoms, 100 k-points, light settings) to 68 s (48 atoms, 243 k-points) on 16 vCPUs (AMD EPYC), summing to 5.2 min.", "r²SCAN+U search for the lowest filling of the orbitals, 2 runs (24 atoms, 18 k-points, spin-polarised, light settings): 21 to 24 s each on 4 vCPUs (AMD EPYC).", "r²SCAN+U relaxation, 2 runs (spin-polarised): 36 s (24 atoms, 245 k-points, 6 steps) and 2.3 min (48 atoms, 147 k-points, 5 steps) on 16 vCPUs.", "r²SCAN+U single point with band energies, 2 runs (24 atoms, 486 k-points, spin-polarised): 41 s (bands at 34 k-points) and 62 s (bands at 95 k-points) on 16 vCPUs (AMD EPYC).", "Together these used 2.9 vCPU-hours."]}}